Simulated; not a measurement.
{"formula": "YbHCl", "space_group": "P4/nmm", "property": "orbital make-up of the electronic states", "method": {"name": "r²SCAN, with Löwdin's projections of the states", "program": "our DFT code", "known_error": "In our tests on 61 crystals, our DFT code and VASP agreed within 0.05 eV on a centre and 1 point on a share nine times in ten, but another choice of orbitals often changes a share by 10 to 60% of itself, and typically moves a centre by 0.1 eV, or by 0.3 for an early metal's d and 0.7 for a metal's p."}, "notes": ["Our DFT code projects the states on free atoms' orbitals, made orthogonal by Löwdin's method, and our own script averages over energy, so counts and shares are approximate.", "A shell's centre is the mean energy of the middle 80% of its filled states, over all its element's atoms, and its marks are the means around their 10% and 90% points. Its count includes its share of the bonds, so a formally empty shell has one too.", "Energies are from the valence-band top, and states are counted down to −12 eV, or −17 for Yb 5d and Cl 3p. A shell may have gaps between its marks, so its centre is a mean and needn't be a level. Weight in a distant band can pull a mark far out, and the centre too.", "The shares of the highest filled and the lowest empty state are means over any states that are degenerate with them. Those within 0.3 eV can differ, since a flatter band nearby can outweigh that state.", "The rest of the states lies in shells that aren't named, such as most elements' outer s, or in no orbital, as between the atoms. Most metals' empty p shells aren't projected on, so their neighbours' counts and shares take in part of that weight.", "The d shell of Yb is wide enough to take in part of the neighbours' states, so its weight in the filled states can be too high.", "These states are calculated without spin–orbit coupling, which would split Yb 4f, and could mix or swap the make-up of the band edges.", "The remaining notes are on the crystal's structure and ground state.", "r²SCAN binds trivalent Yb too weakly, by about 0.6 eV for each Yb atom beyond its usual error, and divalent YbCl₂ by 0.4, in our tests against measurement.", "r²SCAN puts ytterbium's filled 4f states too high, so the real gap may be much wider than r²SCAN's.", "The ground state's two gaps alone don't show whether spin–orbit coupling has inverted the bands.", "With spin–orbit coupling a gap in r²SCAN is usually too narrow, unless the bands are inverted, so it needn't be nearer the real one than the gap without."], "structure": {"origin_choice": 2, "cell": {"a": 3.76, "c": 6.861}, "sites": [["Yb", "2c", 0.25, 0.25, 0.1918], ["H", "2a", 0.75, 0.25, 0], ["Cl", "2c", 0.25, 0.25, 0.651]], "relaxed_in": "r²SCAN", "starting_structure": "a calculated one from the Materials Project"}, "values": {"filled_shells": {"Yb 5d": {"electrons_per_atom": 1.2, "centre_eV": -5.72, "lower_mark_eV": -7.8, "upper_mark_eV": -2.9}, "Yb 4f": {"electrons_per_atom": 13.9, "centre_eV": -0.09, "lower_mark_eV": -0.2, "upper_mark_eV": 0.0}, "H 1s": {"electrons_per_atom": 1.1, "centre_eV": -5.01, "lower_mark_eV": -7.3, "upper_mark_eV": -4.4}, "Cl 3p": {"electrons_per_atom": 5.3, "centre_eV": -6.5, "lower_mark_eV": -7.8, "upper_mark_eV": -5.2}}, "shares_within_0.3_eV_of_the_valence_band_top_percent": {"Yb 4f": 99, "Yb 5d": 1}, "shares_within_0.3_eV_of_the_conduction_band_bottom_percent": {"Yb 5d": 83, "Yb 4f": 12, "Cl 3p": 1, "the rest": 5}, "shares_of_the_highest_filled_state_percent": {"Yb 4f": 99, "Cl 3p": 1}, "shares_of_the_lowest_empty_state_percent": {"Yb 5d": 79, "Yb 4f": 17, "the rest": 4}}, "ground_state": {"method": "r²SCAN", "program": "our DFT code", "energy_above_hull_meV_per_atom": 0, "magnetic_order": "none"}, "run_times": {"this_property": ["Our DFT code, r²SCAN single point with density of states (6 atoms, 320 k-points, 1,800-point k-mesh for the density of states): 19 s on 4 vCPUs (AMD EPYC)."]}}